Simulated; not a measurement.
{"material": "amorphous SiO₂/largely crystalline HfO₂ with an oxide layer of 50% Al and 50% Lu", "family": "dipole layers between amorphous silica and largely crystalline hafnia", "design": {"dopant": "Al", "codopant": "Lu", "share": 50}, "added_cations_1e14_per_cm2": {"Al": 3.63, "Lu": 3.63}, "method": "Learned potentials made this structure. NEP89 quenched the two films, and PET-MAD relaxed them, and then, with every mass set to 25 u, melted the middle of the stack at 5000 K, held it at 3200 K for 4.5 ps, cooled it to 1400 K in 9 ps and then to 100 K, and relaxed it. r²SCAN at 500 eV (PAW, Γ point, dipole correction) then relaxed it for up to 12 steps, towards 0.12 eV/Å. Atoms tagged 0 stayed where the potentials put them, and those tagged 2 moved as one body. The undoped stacks' and crystalline oxides' values were calculated beforehand in the DFT code, with the same PAW files. A threshold shift is the vacuum step of a blank, which is the same stack with a layer of HfO₂, less this stack's.", "check_against_measurements": "This method missed its check: for six elements, differences between mean shifts were 0.32 V off, where 0.25 was allowed and predicting no change gives 0.44. That supports a large change's direction, and not its size. The other quantities are unchecked. Measured with Al alone, in other stacks: +40 mV for each 10¹⁴/cm² (Suarez-Segovia et al., IEEE Electron Device Letters), and +0.12 V for 0.56 nm of its oxide (Zheng et al., IEEE Transactions on Electron Devices, 2022). No measured shift was compared for Lu.", "limits": "There is no silicon channel, gate metal or fixed charge, and the layer was put at the interface by hand. The potentials have no explicit long-range electrostatics. PET-MAD's energies favour large dipoles more than r²SCAN's do, so it probably exaggerates differences between layers. The slab's free faces can set its gap. The melt's height is fixed by an assumed volume for each oxide, which the added thickness mostly repeats.", "note": "This is one small glass. Its step scatters from glass to glass by 0.6 to 1.2 V, depending on the layer, so only the mean of many is a prediction. A state's shares are as the DFT code divides it among the atoms, and another division would give other shares.", "zero_of_the_shifts": "The blank only adds HfO₂ to HfO₂, which should shift nothing, yet its vacuum step lies 0.26 ± 0.05 V from that of the stack with no layer, for an unknown cause. So the zero of these shifts is unsure by about that much, and those from the blank were mostly more negative than the measured ones. This layer's mean shift is negative from the blank and positive from the stack with no layer, so the calculation doesn't show which way it moves a threshold.", "threshold_shift_of_all_cells_V": {"mean": -0.135, "standard_error": 0.084, "cells": 128, "mean_from_the_stack_with_no_layer": 0.13}, "r2SCAN": {"vacuum_step_hafnia_less_silica_eV": -2.796, "slab_gap_eV": 3.354, "highest_filled_state_shares": {"Si": 0.04, "O": 0.82, "Hf": 0.0, "Lu": 0.14, "Al": 0.0}, "lowest_empty_state_shares": {"Si": 0.0, "O": 0.4, "Hf": 0.6, "Lu": 0.0, "Al": 0.0}, "threshold_shift_V": 0.879, "largest_force_left_eV_per_angstrom": 0.177, "dopants": {"Al": {"effective_coordination_number": 4.06, "oxygen_bond_angstrom": 1.771, "share_of_its_oxygens_on_Si": 0.31, "share_of_its_oxygens_on_Hf": 0.54}, "Lu": {"effective_coordination_number": 5.23, "oxygen_bond_angstrom": 2.172, "share_of_its_oxygens_on_Si": 0.45, "share_of_its_oxygens_on_Hf": 0.6}}, "Si_O_Si_bridges": 41, "oxygens_on_one_Si": 14, "O_O_bonds": 0}, "structure_from_the_learned_potentials": {"cell_angstrom": [10.5, 10.5, 29.0], "elements": "Si Si O O Si O Si O O O O O Si O O O Si O O O O Si O O Si O O O O O Si O O O O O O Si O O Si O O O Si O O O O O O Si O Si O O O Si O Si Si O Si Si Si Si Si O Si O Si O O O O Hf O Hf O O Hf O O Hf Hf Hf O Hf Hf O Hf O O O O O O O O Hf Hf O O O Hf Hf O Hf O O O O O Hf O O Hf Hf O O O Hf O O O O O Hf O O O Hf Hf O O O O Hf Hf Hf O O O O O Lu O Lu O Al O Al O Lu O Al O O O O Al O O Lu", "tags": "11101100101010010100111100111001100011101110011100100000011110100000011022212222111112112111122221212221221222112112221111211121112221221121212111111111111111111111", "positions_angstrom": [[0.46, 8.109, 10.932], [8.402, 9.203, 12.084], [9.624, 7.813, 9.993], [8.092, 8.083, 7.895], [0.181, 2.7, 9.232], [9.989, 8.763, 12.164], [3.524, 4.917, 7.92], [3.116, 3.634, 6.976], [1.7, 8.996, 10.239], [4.098, 6.416, 5.428], [8.881, 1.85, 12.284], [0.769, 2.7, 5.999], [10.305, 5.522, 15.286], [2.774, 8.664, 6.398], [2.64, 6.227, 7.561], [7.631, 1.885, 9.852], [5.498, 5.743, 6.06], [0.296, 3.85, 10.305], [1.29, 6.825, 5.472], [4.812, 10.078, 5.992], [4.445, 8.714, 10.634], [4.746, 3.404, 10.154], [0.266, 5.225, 13.819], [3.199, 0.49, 10.949], [6.309, 0.128, 6.186], [5.06, 5.32, 7.567], [8.301, 10.2, 10.838], [4.86, 7.172, 12.773], [3.627, 4.381, 9.449], [6.863, 2.955, 7.63], [2.055, 2.389, 6.955], [5.108, 2.073, 9.273], [3.498, 3.605, 15.925], [10.346, 6.828, 7.814], [1.585, 2.335, 8.514], [8.13, 5.674, 8.908], [1.022, 6.714, 11.392], [7.177, 5.478, 15.922], [6.95, 8.42, 12.036], [6.619, 6.899, 6.004], [8.77, 1.243, 10.786], [10.16, 1.346, 9.977], [6.094, 6.693, 10.362], [3.594, 10.123, 8.427], [2.75, 7.057, 6.167], [8.224, 5.443, 11.507], [6.162, 4.187, 10.312], [10.417, 0.945, 14.67], [6.418, 1.572, 5.427], [9.166, 7.465, 5.573], [4.073, 5.679, 17.712], [3.431, 10.082, 6.821], [10.021, 4.987, 6.062], [7.791, 7.989, 6.287], [2.642, 0.963, 6.457], [6.151, 4.342, 5.453], [6.517, 0.387, 7.772], [5.562, 7.79, 11.397], [2.174, 9.455, 14.311], [3.217, 9.67, 10.02], [3.724, 1.419, 12.181], [9.66, 3.036, 7.982], [7.18, 5.452, 10.301], [9.029, 7.041, 8.734], [10.364, 6.546, 6.203], [6.956, 3.012, 5.996], [6.589, 1.735, 8.657], [8.534, 3.008, 5.6], [9.867, 3.431, 6.408], [2.566, 1.592, 13.319], [4.874, 7.149, 14.372], [7.341, 9.453, 5.734], [5.995, 7.394, 23.567], [8.388, 9.142, 21.559], [3.188, 0.393, 23.514], [2.73, 2.181, 19.532], [5.666, 2.143, 21.756], [9.805, 0.39, 22.045], [5.995, 0.394, 23.567], [3.138, 9.144, 21.557], [0.215, 3.932, 18.224], [9.537, 7.453, 19.865], [9.487, 3.814, 19.903], [0.453, 0.273, 18.001], [8.086, 2.179, 19.436], [7.139, 9.142, 23.144], [9.54, 5.684, 18.049], [5.514, 0.324, 18.273], [4.553, 7.393, 22.04], [1.691, 3.926, 19.756], [2.898, 9.06, 19.466], [7.671, 1.453, 15.031], [6.898, 5.908, 17.493], [5.666, 5.642, 21.755], [3.137, 2.144, 21.558], [0.746, 0.39, 23.57], [3.137, 5.646, 21.558], [7.003, 0.428, 19.733], [8.436, 3.894, 23.519], [8.122, 5.71, 19.459], [1.891, 5.64, 23.145], [5.995, 3.894, 23.568], [0.416, 9.142, 21.757], [2.181, 0.778, 16.092], [7.14, 5.642, 23.145], [1.891, 2.141, 23.145], [4.218, 3.913, 19.85], [7.14, 2.142, 23.145], [0.745, 3.891, 23.573], [3.186, 3.893, 23.513], [6.997, 3.97, 19.409], [4.244, 7.366, 19.882], [8.387, 2.144, 21.56], [2.533, 5.296, 16.156], [1.602, 5.568, 17.96], [3.187, 7.394, 23.516], [9.803, 7.391, 22.045], [4.554, 3.894, 22.041], [9.109, 2.523, 17.587], [4.267, 0.343, 19.907], [4.034, 2.051, 17.97], [2.939, 5.628, 19.505], [0.415, 5.641, 21.758], [6.766, 9.275, 17.84], [1.661, 9.073, 17.519], [1.705, 7.428, 19.56], [0.415, 2.141, 21.76], [3.19, 9.417, 15.9], [6.104, 6.26, 15.001], [7.029, 7.409, 19.641], [0.747, 7.391, 23.57], [1.892, 9.14, 23.144], [9.803, 3.891, 22.046], [6.819, 3.898, 16.05], [8.436, 7.393, 23.52], [8.437, 0.392, 23.518], [4.175, 9.165, 17.877], [8.174, 9.17, 19.387], [4.555, 0.394, 22.042], [0.272, 7.383, 18.065], [5.666, 9.144, 21.754], [6.651, 1.95, 17.74], [8.387, 5.645, 21.56], [1.215, 2.167, 18.062], [9.617, 9.124, 17.88], [5.406, 3.89, 17.971], [8.682, 5.659, 15.426], [5.556, 7.477, 18.13], [0.573, 6.796, 16.019], [7.75, 2.441, 16.419], [4.724, 0.552, 15.999], [1.539, 0.606, 14.304], [5.018, 8.66, 15.022], [10.266, 5.136, 11.789], [3.47, 6.691, 15.087], [8.946, 1.049, 13.831], [8.15, 9.97, 13.521], [0.538, 4.276, 16.147], [1.735, 0.251, 19.542], [5.026, 0.75, 12.884], [3.529, 1.894, 16.247], [4.123, 2.88, 11.559], [9.571, 0.528, 19.631], [6.142, 10.464, 14.32]]}, "structure_after_r2SCAN": {"cell_angstrom": [10.5, 10.5, 29.0], "elements": "Si Si O O Si O Si O O O O O Si O O O Si O O O O Si O O Si O O O O O Si O O O O O O Si O O Si O O O Si O O O O O O Si O Si O O O Si O Si Si O Si Si Si Si Si O Si O Si O O O O Hf O Hf O O Hf O O Hf Hf Hf O Hf Hf O Hf O O O O O O O O Hf Hf O O O Hf Hf O Hf O O O O O Hf O O Hf Hf O O O Hf O O O O O Hf O O O Hf Hf O O O O Hf Hf Hf O O O O O Lu O Lu O Al O Al O Lu O Al O O O O Al O O Lu", "tags": "11101100101010010100111100111001100011101110011100100000011110100000011022212222111112112111122221212221221222112112221111211121112221221121212111111111111111111111", "positions_angstrom": [[0.592, 8.108, 10.867], [8.482, 9.048, 11.989], [9.667, 7.645, 10.064], [8.092, 8.083, 7.895], [0.16, 2.614, 9.194], [10.107, 8.702, 12.104], [3.524, 4.917, 7.92], [3.116, 3.634, 6.976], [1.702, 9.106, 10.172], [4.098, 6.416, 5.428], [9.082, 1.587, 12.185], [0.769, 2.7, 5.999], [10.259, 5.48, 14.824], [2.774, 8.664, 6.398], [2.64, 6.227, 7.561], [7.627, 1.792, 9.877], [5.498, 5.743, 6.06], [0.224, 3.695, 10.339], [1.29, 6.825, 5.472], [4.812, 10.078, 5.992], [4.488, 8.874, 10.546], [4.748, 3.448, 10.145], [0.397, 5.193, 13.417], [3.124, 0.571, 10.99], [6.309, 0.128, 6.186], [5.06, 5.32, 7.567], [8.353, 10.024, 10.727], [4.736, 7.116, 12.423], [3.612, 4.397, 9.454], [6.863, 2.955, 7.63], [2.055, 2.389, 6.955], [5.121, 2.095, 9.307], [3.459, 3.586, 15.444], [10.346, 6.828, 7.814], [1.585, 2.335, 8.514], [8.13, 5.674, 8.908], [1.27, 6.742, 11.223], [7.149, 5.385, 15.392], [6.903, 8.434, 12.017], [6.619, 6.899, 6.004], [8.823, 1.071, 10.674], [10.163, 1.185, 9.799], [6.128, 6.817, 10.145], [3.594, 10.123, 8.427], [2.75, 7.057, 6.167], [8.124, 5.564, 11.514], [6.14, 4.258, 10.308], [10.502, 0.744, 14.694], [6.418, 1.572, 5.427], [9.166, 7.465, 5.573], [4.062, 5.666, 17.187], [3.431, 10.082, 6.821], [10.021, 4.987, 6.062], [7.791, 7.989, 6.287], [2.642, 0.963, 6.457], [6.151, 4.342, 5.453], [6.517, 0.387, 7.772], [5.558, 7.857, 11.206], [2.259, 9.425, 13.832], [3.211, 9.772, 9.997], [3.87, 1.453, 12.134], [9.66, 3.036, 7.982], [7.146, 5.521, 10.255], [9.029, 7.041, 8.734], [10.364, 6.546, 6.203], [6.956, 3.012, 5.996], [6.589, 1.735, 8.657], [8.534, 3.008, 5.6], [9.867, 3.431, 6.408], [2.898, 1.596, 13.525], [4.839, 7.058, 14.004], [7.341, 9.453, 5.734], [5.954, 7.385, 23.023], [8.346, 9.134, 21.016], [3.146, 0.384, 22.971], [2.696, 2.104, 18.943], [5.625, 2.135, 21.212], [9.763, 0.381, 21.501], [5.953, 0.385, 23.024], [3.096, 9.136, 21.014], [0.187, 3.892, 17.744], [9.516, 7.464, 19.33], [9.452, 3.804, 19.402], [0.529, 0.218, 17.208], [8.061, 2.138, 18.929], [7.097, 9.134, 22.601], [9.516, 5.651, 17.54], [5.468, 0.312, 17.752], [4.512, 7.385, 21.497], [1.687, 3.884, 19.218], [2.848, 9.003, 18.94], [7.718, 1.303, 14.732], [6.914, 5.909, 16.926], [5.625, 5.634, 21.211], [3.096, 2.136, 21.014], [0.704, 0.381, 23.027], [3.096, 5.638, 21.014], [6.932, 0.397, 19.236], [8.394, 3.886, 22.975], [8.083, 5.689, 18.919], [1.849, 5.632, 22.602], [5.953, 3.886, 23.025], [0.374, 9.133, 21.214], [2.255, 0.582, 15.817], [7.099, 5.634, 22.602], [1.849, 2.132, 22.601], [4.2, 3.884, 19.321], [7.098, 2.134, 22.602], [0.704, 3.883, 23.029], [3.144, 3.884, 22.97], [6.962, 3.979, 18.863], [4.231, 7.337, 19.357], [8.346, 2.136, 21.017], [2.459, 5.238, 15.628], [1.58, 5.536, 17.428], [3.146, 7.385, 22.973], [9.761, 7.382, 21.502], [4.513, 3.886, 21.497], [9.074, 2.559, 17.104], [4.204, 0.354, 19.379], [4.002, 2.013, 17.38], [2.926, 5.592, 18.961], [0.374, 5.632, 21.215], [6.772, 9.287, 17.285], [1.684, 8.874, 16.939], [1.676, 7.37, 19.069], [0.373, 2.133, 21.216], [3.243, 9.184, 15.445], [6.003, 6.051, 14.478], [7.021, 7.407, 19.099], [0.705, 7.382, 23.026], [1.85, 9.131, 22.6], [9.762, 3.882, 21.502], [6.78, 3.822, 15.543], [8.395, 7.385, 22.976], [8.395, 0.383, 22.974], [4.166, 9.137, 17.398], [8.184, 9.21, 18.827], [4.513, 0.386, 21.498], [0.242, 7.35, 17.56], [5.624, 9.135, 21.211], [6.622, 1.934, 17.281], [8.346, 5.636, 21.016], [1.16, 2.135, 17.524], [9.65, 9.132, 17.329], [5.331, 3.844, 17.445], [8.634, 5.58, 14.838], [5.567, 7.46, 17.599], [0.47, 6.772, 15.531], [7.72, 2.427, 15.99], [4.772, 0.444, 15.526], [1.6, 0.501, 14.078], [5.145, 8.502, 14.717], [10.247, 5.315, 11.447], [3.388, 6.816, 14.749], [9.07, 0.823, 13.725], [8.324, 9.742, 13.462], [0.467, 4.226, 15.673], [1.702, 0.175, 18.864], [5.22, 0.733, 12.601], [3.556, 1.812, 15.529], [4.139, 2.957, 11.582], [9.497, 0.52, 19.096], [6.256, 10.278, 14.021]]}, "run_times": ["melt and quench of 2 cells with the learned potential PET-MAD, 64 runs (164 atoms): 1,995 to 9,779 s each on 4 vCPUs (AMD EPYC, Intel Xeon).", "r²SCAN relaxation, 128 runs (164 atoms): 112 to 1,323 s each on 16 vCPUs (AMD EPYC, Intel Xeon).", "HSE06 single point, 4 runs (164 atoms): 465 to 847 s each on 16 vCPUs (AMD EPYC, Intel Xeon)."]}